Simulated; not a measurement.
{"material": "amorphous Si₀.₈Zr₀.₂O₁.₄₅N₀.₃₆ on GaN", "family": "amorphous insulators on GaN and silicon carbide", "design": {"channel": "GaN", "host": "Si", "guest": "Zr", "share": 0.2, "nitrogen": 0.2}, "what": "one periodic stack of amorphous Si₀.₈Zr₀.₂O₁.₄₅N₀.₃₆ and GaN(0001), with two interfaces", "formula": "Ga120Zr9H18N138O72Si36", "method": "Quenched from the melt with the learned potential PET-MAD, and partly relaxed in r²SCAN with the channel's inner planes held. The barriers use this stack's line-up, HSE06 edges for the channel, and dielectric-dependent PBE0 edges for the vibrating glass. The channel is two mirrored halves, whose backs are capped with hydrogen and face each other across a gap.", "check_against_measurements": {"summary": "Barriers for holes were compared with 18 photoemission values from three groups, mostly of simple oxides on GaN. A change of insulator within one group's values was 0.63 eV off, against 1.03 eV for predicting no change, but among the metal oxides alone it was hardly better than predicting no change. Barriers for electrons failed the same check (1.6 eV off, no better than no change), and oxynitrides, the interface's own dipole and the other properties are unchecked.", "properties": {"barrier for holes": {"bar": "missed, with an error in a change of 0.63 eV, where 0.5 was allowed and predicting no change gives 1.03", "least_change_taken_as_resolved": "0.65 eV"}}, "failed": {"barrier for electrons": "an error in a change of 1.63 eV, against a bar of 0.50 and 1.60 for predicting no change"}}, "known_limit": "Against 12 measured cases on GaN and SiC, ten of this method's conduction edges were within about 0.8 eV, as often high as low. MgO's was about 3 eV too low, and that of an oxide of Al and Ti 1.5 eV too high. So a change in the barrier for electrons between insulators was no better than predicting none.", "caveats": ["By our own rule, a cell is partly crystallised if its cations' strongest Bragg peak is over half a perfect crystal's. Glassy ones have 0.15 to 0.4 of it, and some lie between.", "The hybrid's gaps of these glasses can miss those of real films by about 2 eV either way. Silica's is 9.9 eV against a measured 8.9 (Afanas'ev and Stesmans, 2000), and MgO's barriers on GaN are 2.3 eV for holes and 0.1 for electrons, against a measured 1.2 and 2.8 (Supardan and colleagues, 2019)."], "against_photoemission": "This very pair wasn't compared. In the check's SiO₂ on GaN, the barrier for holes is within 0.1 eV of the median of 2 series of measurements (whose values span 1.2 eV). Nitrogen moves the valence edge, and this design may miss by another amount.", "quench_ps": 13.8, "partly_crystallised": false, "strongest_bragg_peak_of_the_cations": 0.184, "barriers_ev": {"electrons": 2.403, "holes": 1.225}, "r2scan_gap_at_one_k_point_ev": 1.42, "largest_force_left_ev_angstrom": 0.106, "structure_from_learned_potential": {"lattice_angstrom": [[9.567, 5.524, 0.0], [-9.567, 5.524, 0.0], [0.0, 0.0, 48.225]], "sites_fractional": [["Ga", 0.9975, 0.5, 0.5734], ["Ga", 0.1681, 0.822, 0.585], ["Ga", 0.9941, 0.9861, 0.5797], ["Ga", 0.1631, 0.3275, 0.5811], ["Ga", 0.3336, 0.6624, 0.5817], ["Ga", 0.3194, 0.1498, 0.5896], ["Ga", 0.499, 0.4947, 0.5847], ["Ga", 0.6724, 0.8362, 0.5778], ["Ga", 0.5092, 0.0057, 0.582], ["Ga", 0.666, 0.3371, 0.5811], ["Ga", 0.8457, 0.6955, 0.584], ["Ga", 0.8379, 0.1744, 0.5822], ["N", 0.1728, 0.6674, 0.5664], ["N", 0.3339, 0.9945, 0.5718], ["N", 0.164, 0.1591, 0.57], ["N", 0.3343, 0.4952, 0.5696], ["N", 0.5021, 0.832, 0.5694], ["N", 0.4889, 0.3236, 0.5712], ["N", 0.6663, 0.6654, 0.5698], ["N", 0.8338, 0.0052, 0.5679], ["N", 0.6723, 0.1724, 0.567], ["N", 0.8309, 0.5123, 0.5692], ["N", 0.0148, 0.8325, 0.5664], ["N", 0.0009, 0.3301, 0.5655], ["Ga", 0.1691, 0.6695, 0.527], ["Ga", 0.3324, 0.9997, 0.53], ["Ga", 0.1679, 0.1657, 0.529], ["Ga", 0.3336, 0.4992, 0.5287], ["Ga", 0.4994, 0.8335, 0.528], ["Ga", 0.4965, 0.3306, 0.5298], ["Ga", 0.6664, 0.6648, 0.5283], ["Ga", 0.8341, 0.0022, 0.5273], ["Ga", 0.6679, 0.1675, 0.5277], ["Ga", 0.8306, 0.5017, 0.528], ["Ga", 0.0021, 0.832, 0.5272], ["Ga", 0.9999, 0.331, 0.5264], ["N", 0.0, 0.5, 0.5147], ["N", 0.1667, 0.8333, 0.5147], ["N", 0.0, 0.0, 0.5147], ["N", 0.1667, 0.3333, 0.5147], ["N", 0.3333, 0.6667, 0.5147], ["N", 0.3333, 0.1667, 0.5147], ["N", 0.5, 0.5, 0.5147], ["N", 0.6667, 0.8333, 0.5147], ["N", 0.5, 0.0, 0.5147], ["N", 0.6667, 0.3333, 0.5147], ["N", 0.8333, 0.6667, 0.5147], ["N", 0.8333, 0.1667, 0.5147], ["Ga", 0.0, 0.5, 0.4741], ["Ga", 0.1667, 0.8333, 0.4741], ["Ga", 0.0, 0.0, 0.4741], ["Ga", 0.1667, 0.3333, 0.4741], ["Ga", 0.3333, 0.6667, 0.4741], ["Ga", 0.3333, 0.1667, 0.4741], ["Ga", 0.5, 0.5, 0.4741], ["Ga", 0.6667, 0.8333, 0.4741], ["Ga", 0.5, 0.0, 0.4741], ["Ga", 0.6667, 0.3333, 0.4741], ["Ga", 0.8333, 0.6667, 0.4741], ["Ga", 0.8333, 0.1667, 0.4741], ["N", 0.1667, 0.6667, 0.4608], ["N", 0.3333, 1.0, 0.4608], ["N", 0.1667, 0.1667, 0.4608], ["N", 0.3333, 0.5, 0.4608], ["N", 0.5, 0.8333, 0.4608], ["N", 0.5, 0.3333, 0.4608], ["N", 0.6667, 0.6667, 0.4608], ["N", 0.8333, 1.0, 0.4608], ["N", 0.6667, 0.1667, 0.4608], ["N", 0.8333, 0.5, 0.4608], ["N", 0.0, 0.8333, 0.4608], ["N", 1.0, 0.3333, 0.4608], ["Ga", 0.1667, 0.6667, 0.4202], ["Ga", 0.3333, 1.0, 0.4202], ["Ga", 0.1667, 0.1667, 0.4202], ["Ga", 0.3333, 0.5, 0.4202], ["Ga", 0.5, 0.8333, 0.4202], ["Ga", 0.5, 0.3333, 0.4202], ["Ga", 0.6667, 0.6667, 0.4202], ["Ga", 0.8333, 1.0, 0.4202], ["Ga", 0.6667, 0.1667, 0.4202], ["Ga", 0.8333, 0.5, 0.4202], ["Ga", 0.0, 0.8333, 0.4202], ["Ga", 1.0, 0.3333, 0.4202], ["N", 0.0, 0.5, 0.407], ["N", 0.1667, 0.8333, 0.407], ["N", 0.0, 0.0, 0.407], ["N", 0.1667, 0.3333, 0.407], ["N", 0.3333, 0.6667, 0.407], ["N", 0.3333, 0.1667, 0.407], ["N", 0.5, 0.5, 0.407], ["N", 0.6667, 0.8333, 0.407], ["N", 0.5, 0.0, 0.407], ["N", 0.6667, 0.3333, 0.407], ["N", 0.8333, 0.6667, 0.407], ["N", 0.8333, 0.1667, 0.407], ["Ga", 0.0, 0.5, 0.3664], ["Ga", 0.1667, 0.8333, 0.3664], ["Ga", 0.0, 0.0, 0.3664], ["Ga", 0.1667, 0.3333, 0.3664], ["Ga", 0.3333, 0.6667, 0.3664], ["Ga", 0.3333, 0.1667, 0.3664], ["Ga", 0.5, 0.5, 0.3664], ["Ga", 0.6667, 0.8333, 0.3664], ["Ga", 0.5, 0.0, 0.3664], ["Ga", 0.6667, 0.3333, 0.3664], ["Ga", 0.8333, 0.6667, 0.3664], ["Ga", 0.8333, 0.1667, 0.3664], ["N", 0.1667, 0.6667, 0.3531], ["N", 0.3333, 1.0, 0.3531], ["N", 0.1667, 0.1667, 0.3531], ["N", 0.3333, 0.5, 0.3531], ["N", 0.5, 0.8333, 0.3531], ["N", 0.5, 0.3333, 0.3531], ["N", 0.6667, 0.6667, 0.3531], ["N", 0.8333, 1.0, 0.3531], ["N", 0.6667, 0.1667, 0.3531], ["N", 0.8333, 0.5, 0.3531], ["N", 0.0, 0.8333, 0.3531], ["N", 1.0, 0.3333, 0.3531], ["H", 0.3333, 1.0, 0.332], ["H", 0.1667, 0.1667, 0.332], ["H", 0.3333, 0.5, 0.332], ["H", 0.5, 0.8333, 0.332], ["H", 0.6667, 0.6667, 0.332], ["H", 0.6667, 0.1667, 0.332], ["H", 0.8333, 0.5, 0.332], ["H", 0.0, 0.8333, 0.332], ["H", 1.0, 0.3333, 0.332], ["Ga", 0.0012, 0.506, 0.0012], ["Ga", 0.1648, 0.8339, 0.0011], ["Ga", 0.0001, 0.004, 0.9995], ["Ga", 0.1706, 0.3378, 0.0002], ["Ga", 0.3298, 0.6651, 0.004], ["Ga", 0.3367, 0.1723, 0.9989], ["Ga", 0.4983, 0.5039, 0.0055], ["Ga", 0.6572, 0.8332, 0.9951], ["Ga", 0.5022, 0.0029, 0.0047], ["Ga", 0.6728, 0.3585, 0.9964], ["Ga", 0.8332, 0.6826, 0.9973], ["Ga", 0.8353, 0.1685, 0.0016], ["N", 0.1654, 0.6693, 0.0153], ["N", 0.3343, 0.0038, 0.0126], ["N", 0.1693, 0.17, 0.0125], ["N", 0.3303, 0.4994, 0.0159], ["N", 0.4985, 0.8351, 0.0141], ["N", 0.5025, 0.336, 0.0135], ["N", 0.6657, 0.6754, 0.0137], ["N", 0.8269, 0.9948, 0.0127], ["N", 0.6671, 0.1785, 0.0107], ["N", 0.8375, 0.5132, 0.0132], ["N", 0.0013, 0.8383, 0.0133], ["N", 0.0026, 0.3375, 0.0136], ["Ga", 0.1657, 0.6666, 0.0549], ["Ga", 0.3322, 0.0003, 0.0541], ["Ga", 0.1668, 0.1668, 0.0534], ["Ga", 0.3322, 0.499, 0.0555], ["Ga", 0.5014, 0.8328, 0.0546], ["Ga", 0.501, 0.3327, 0.0539], ["Ga", 0.6687, 0.6698, 0.0537], ["Ga", 0.8318, 0.9975, 0.0531], ["Ga", 0.6681, 0.1703, 0.0535], ["Ga", 0.8338, 0.5023, 0.0533], ["Ga", 0.999, 0.8329, 0.0535], ["Ga", 0.0012, 0.3345, 0.054], ["N", 0.0, 0.5, 0.0671], ["N", 0.1667, 0.8333, 0.0671], ["N", 0.0, 0.0, 0.0671], ["N", 0.1667, 0.3333, 0.0671], ["N", 0.3333, 0.6667, 0.0671], ["N", 0.3333, 0.1667, 0.0671], ["N", 0.5, 0.5, 0.0671], ["N", 0.6667, 0.8333, 0.0671], ["N", 0.5, 0.0, 0.0671], ["N", 0.6667, 0.3333, 0.0671], ["N", 0.8333, 0.6667, 0.0671], ["N", 0.8333, 0.1667, 0.0671], ["Ga", 0.0, 0.5, 0.1077], ["Ga", 0.1667, 0.8333, 0.1077], ["Ga", 0.0, 0.0, 0.1077], ["Ga", 0.1667, 0.3333, 0.1077], ["Ga", 0.3333, 0.6667, 0.1077], ["Ga", 0.3333, 0.1667, 0.1077], ["Ga", 0.5, 0.5, 0.1077], ["Ga", 0.6667, 0.8333, 0.1077], ["Ga", 0.5, 0.0, 0.1077], ["Ga", 0.6667, 0.3333, 0.1077], ["Ga", 0.8333, 0.6667, 0.1077], ["Ga", 0.8333, 0.1667, 0.1077], ["N", 0.1667, 0.6667, 0.121], ["N", 0.3333, 1.0, 0.121], ["N", 0.1667, 0.1667, 0.121], ["N", 0.3333, 0.5, 0.121], ["N", 0.5, 0.8333, 0.121], ["N", 0.5, 0.3333, 0.121], ["N", 0.6667, 0.6667, 0.121], ["N", 0.8333, 1.0, 0.121], ["N", 0.6667, 0.1667, 0.121], ["N", 0.8333, 0.5, 0.121], ["N", 0.0, 0.8333, 0.121], ["N", 1.0, 0.3333, 0.121], ["Ga", 0.1667, 0.6667, 0.1616], ["Ga", 0.3333, 1.0, 0.1616], ["Ga", 0.1667, 0.1667, 0.1616], ["Ga", 0.3333, 0.5, 0.1616], ["Ga", 0.5, 0.8333, 0.1616], ["Ga", 0.5, 0.3333, 0.1616], ["Ga", 0.6667, 0.6667, 0.1616], ["Ga", 0.8333, 1.0, 0.1616], ["Ga", 0.6667, 0.1667, 0.1616], ["Ga", 0.8333, 0.5, 0.1616], ["Ga", 0.0, 0.8333, 0.1616], ["Ga", 1.0, 0.3333, 0.1616], ["N", 0.0, 0.5, 0.1748], ["N", 0.1667, 0.8333, 0.1748], ["N", 0.0, 0.0, 0.1748], ["N", 0.1667, 0.3333, 0.1748], ["N", 0.3333, 0.6667, 0.1748], ["N", 0.3333, 0.1667, 0.1748], ["N", 0.5, 0.5, 0.1748], ["N", 0.6667, 0.8333, 0.1748], ["N", 0.5, 0.0, 0.1748], ["N", 0.6667, 0.3333, 0.1748], ["N", 0.8333, 0.6667, 0.1748], ["N", 0.8333, 0.1667, 0.1748], ["Ga", 0.0, 0.5, 0.2154], ["Ga", 0.1667, 0.8333, 0.2154], ["Ga", 0.0, 0.0, 0.2154], ["Ga", 0.1667, 0.3333, 0.2154], ["Ga", 0.3333, 0.6667, 0.2154], ["Ga", 0.3333, 0.1667, 0.2154], ["Ga", 0.5, 0.5, 0.2154], ["Ga", 0.6667, 0.8333, 0.2154], ["Ga", 0.5, 0.0, 0.2154], ["Ga", 0.6667, 0.3333, 0.2154], ["Ga", 0.8333, 0.6667, 0.2154], ["Ga", 0.8333, 0.1667, 0.2154], ["N", 0.1667, 0.6667, 0.2287], ["N", 0.3333, 1.0, 0.2287], ["N", 0.1667, 0.1667, 0.2287], ["N", 0.3333, 0.5, 0.2287], ["N", 0.5, 0.8333, 0.2287], ["N", 0.5, 0.3333, 0.2287], ["N", 0.6667, 0.6667, 0.2287], ["N", 0.8333, 1.0, 0.2287], ["N", 0.6667, 0.1667, 0.2287], ["N", 0.8333, 0.5, 0.2287], ["N", 0.0, 0.8333, 0.2287], ["N", 1.0, 0.3333, 0.2287], ["H", 0.3333, 1.0, 0.2498], ["H", 0.1667, 0.1667, 0.2498], ["H", 0.3333, 0.5, 0.2498], ["H", 0.5, 0.8333, 0.2498], ["H", 0.6667, 0.6667, 0.2498], ["H", 0.6667, 0.1667, 0.2498], ["H", 0.8333, 0.5, 0.2498], ["H", 0.0, 0.8333, 0.2498], ["H", 1.0, 0.3333, 0.2498], ["O", 0.779, 0.8608, 0.8661], ["Si", 0.2126, 0.301, 0.7487], ["N", 0.4464, 0.2274, 0.7984], ["O", 0.1155, 0.9143, 0.7878], ["O", 0.856, 0.6723, 0.7007], ["O", 0.3271, 0.1953, 0.6791], ["Si", 0.5422, 0.6395, 0.7998], ["Si", 0.544, 0.0418, 0.6793], ["O", 0.1665, 0.2909, 0.8698], ["O", 0.506, 0.5217, 0.9675], ["O", 0.322, 0.8162, 0.8312], ["O", 0.8757, 0.8278, 0.7511], ["O", 0.3063, 0.6485, 0.6195], ["O", 0.772, 0.3947, 0.7015], ["Si", 0.5047, 0.8272, 0.9267], ["O", 0.6548, 0.0829, 0.9242], ["Si", 0.686, 0.1881, 0.6295], ["Zr", 0.0016, 0.3253, 0.9422], ["N", 0.857, 0.1588, 0.9639], ["O", 0.3128, 0.6352, 0.9667], ["O", 0.6546, 0.1791, 0.6622], ["Si", 0.3677, 0.962, 0.847], ["Si", 0.0214, 0.5846, 0.793], ["O", 0.0261, 0.4837, 0.61], ["N", 0.8336, 0.976, 0.9227], ["O", 0.6244, 0.5044, 0.7246], ["N", 0.6072, 0.5194, 0.7842], ["O", 0.3915, 0.8876, 0.9297], ["O", 0.1893, 0.3569, 0.9612], ["O", 0.502, 0.107, 0.8366], ["O", 0.8776, 0.1506, 0.7833], ["N", 0.2868, 0.0603, 0.9084], ["O", 0.615, 0.1023, 0.7862], ["N", 0.8367, 0.3436, 0.9236], ["Si", 0.284, 0.6437, 0.8295], ["O", 0.7916, 0.2128, 0.8291], ["Si", 0.013, 0.3513, 0.63], ["O", 0.0923, 0.4829, 0.6537], ["O", 0.3566, 0.9729, 0.7672], ["O", 0.5159, 0.5015, 0.6222], ["Si", 0.3899, 0.1986, 0.929], ["O", 0.9797, 0.0556, 0.719], ["Si", 0.6575, 0.5764, 0.9495], ["O", 0.823, 0.2605, 0.741], ["Zr", 0.1951, 0.6771, 0.9428], ["O", 0.1316, 0.7457, 0.6222], ["O", 0.6026, 0.1119, 0.7101], ["O", 0.4046, 0.9398, 0.8782], ["Si", 0.721, 0.5098, 0.6985], ["O", 0.2393, 0.5681, 0.8609], ["O", 0.5762, 0.5654, 0.9209], ["N", 0.0048, 0.5043, 0.9607], ["O", 0.3735, 0.187, 0.9617], ["N", 0.8991, 0.8663, 0.6123], ["Si", 0.2805, 0.0565, 0.6597], ["O", 0.6674, 0.7927, 0.7103], ["O", 0.3671, 0.3871, 0.7624], ["Si", 0.7732, 0.8597, 0.8323], ["Si", 0.9428, 0.1135, 0.691], ["Si", 0.7366, 0.0979, 0.8046], ["O", 0.1276, 0.5827, 0.8157], ["O", 0.9122, 0.6083, 0.9187], ["Si", 0.53, 0.5345, 0.6546], ["N", 0.6039, 0.8798, 0.9576], ["N", 0.9405, 0.9385, 0.8197], ["Si", 0.8229, 0.2339, 0.862], ["Si", 0.9988, 0.7437, 0.8994], ["O", 0.9754, 0.3691, 0.8669], ["Si", 0.7292, 0.5614, 0.8115], ["Si", 0.486, 0.1269, 0.7757], ["Zr", 0.0175, 0.015, 0.6393], ["O", 0.5506, 0.2502, 0.9199], ["O", 0.1243, 0.702, 0.7696], ["Si", 0.1885, 0.868, 0.763], ["O", 0.1681, 0.8062, 0.9639], ["Si", 0.8583, 0.4816, 0.9416], ["O", 0.6699, 0.3165, 0.6182], ["Si", 0.1364, 0.4202, 0.8756], ["Si", 0.939, 0.3014, 0.7643], ["Si", 0.3137, 0.9267, 0.905], ["Zr", 0.9872, 0.8745, 0.7077], ["Si", 0.2648, 0.2988, 0.6836], ["O", 0.0946, 0.2078, 0.6729], ["N", 0.8509, 0.2123, 0.6229], ["O", 0.5739, 0.9136, 0.6757], ["N", 0.9084, 0.6329, 0.8074], ["Zr", 0.0371, 0.8298, 0.829], ["N", 0.3989, 0.6134, 0.8148], ["O", 0.5834, 0.7381, 0.7718], ["O", 0.2444, 0.3186, 0.7161], ["N", 0.2402, 0.0818, 0.6266], ["Zr", 0.3674, 0.4895, 0.9346], ["O", 0.1479, 0.152, 0.7644], ["Si", 0.1532, 0.6138, 0.6292], ["O", 0.5921, 0.8633, 0.8978], ["O", 0.0193, 0.9976, 0.9621], ["Zr", 0.9801, 0.989, 0.7771], ["O", 0.3731, 0.4468, 0.6694], ["O", 0.4265, 0.2824, 0.8547], ["O", 0.1371, 0.8899, 0.7329], ["O", 0.1151, 0.2932, 0.6189], ["O", 0.872, 0.2105, 0.6934], ["O", 0.9834, 0.8653, 0.9139], ["O", 0.6664, 0.4126, 0.8296], ["O", 0.3398, 0.3048, 0.9144], ["Zr", 0.6731, 0.687, 0.7425], ["O", 0.1525, 0.438, 0.9102], ["O", 0.3847, 0.9993, 0.6701], ["Si", 0.4889, 0.3541, 0.7726], ["O", 0.6959, 0.2416, 0.8774], ["Si", 0.906, 0.8892, 0.9406], ["N", 0.794, 0.7383, 0.9595], ["O", 0.0977, 0.3499, 0.7552], ["O", 0.231, 0.9896, 0.8485], ["O", 0.8228, 0.1016, 0.8762], ["N", 0.6882, 0.6898, 0.8219], ["Si", 0.518, 0.263, 0.8304], ["Si", 0.7624, 0.2473, 0.7099], ["Si", 0.7418, 0.0296, 0.9441], ["O", 0.9768, 0.7406, 0.8668], ["O", 0.1125, 0.9483, 0.6713], ["O", 0.6022, 0.704, 0.6589], ["O", 0.937, 0.4269, 0.7808], ["O", 0.3838, 0.6665, 0.9194], ["N", 0.8527, 0.9619, 0.6715], ["N", 0.718, 0.4641, 0.9602], ["Si", 0.6735, 0.8434, 0.6781], ["O", 0.1631, 0.7751, 0.9043], ["O", 0.7029, 0.9488, 0.8181], ["Zr", 0.261, 0.1815, 0.876], ["Si", 0.7579, 0.9483, 0.8905], ["Si", 0.6801, 0.2301, 0.9111], ["O", 0.6347, 0.4899, 0.6701], ["O", 0.5703, 0.0347, 0.6177], ["O", 0.5253, 0.2521, 0.7522]]}, "structure_after_r2scan": {"lattice_angstrom": [[9.567, 5.524, 0.0], [-9.567, 5.524, 0.0], [0.0, 0.0, 48.225]], "sites_fractional": [["Ga", 0.9959, 0.4981, 0.5736], ["Ga", 0.1662, 0.8209, 0.5849], ["Ga", 0.991, 0.982, 0.5795], ["Ga", 0.1629, 0.3275, 0.5812], ["Ga", 0.3316, 0.6601, 0.5818], ["Ga", 0.3153, 0.1438, 0.5898], ["Ga", 0.4971, 0.4911, 0.584], ["Ga", 0.6713, 0.8332, 0.5788], ["Ga", 0.5083, 0.0015, 0.5817], ["Ga", 0.6621, 0.3317, 0.5815], ["Ga", 0.8415, 0.6882, 0.5833], ["Ga", 0.8373, 0.1728, 0.5823], ["N", 0.1704, 0.6653, 0.5665], ["N", 0.3334, 0.9919, 0.5716], ["N", 0.1615, 0.1567, 0.5704], ["N", 0.3334, 0.4941, 0.5693], ["N", 0.5008, 0.8283, 0.5693], ["N", 0.4869, 0.3199, 0.5708], ["N", 0.6636, 0.6622, 0.5693], ["N", 0.8324, 0.0028, 0.568], ["N", 0.6714, 0.1696, 0.5669], ["N", 0.8276, 0.5074, 0.5693], ["N", 0.0126, 0.8294, 0.5661], ["N", 0.9999, 0.3294, 0.5656], ["Ga", 0.169, 0.6694, 0.5271], ["Ga", 0.3324, 0.9994, 0.53], ["Ga", 0.1676, 0.1654, 0.5291], ["Ga", 0.3336, 0.4993, 0.5286], ["Ga", 0.4994, 0.8329, 0.5281], ["Ga", 0.4964, 0.33, 0.5298], ["Ga", 0.6658, 0.6647, 0.5282], ["Ga", 0.8336, 0.0019, 0.5275], ["Ga", 0.6678, 0.1673, 0.5276], ["Ga", 0.8299, 0.5012, 0.5281], ["Ga", 0.0022, 0.8319, 0.527], ["Ga", 0.9999, 0.3309, 0.5265], ["N", 0.0, 0.5, 0.5147], ["N", 0.1667, 0.8333, 0.5147], ["N", 0.0, 0.0, 0.5147], ["N", 0.1667, 0.3333, 0.5147], ["N", 0.3333, 0.6667, 0.5147], ["N", 0.3333, 0.1667, 0.5147], ["N", 0.5, 0.5, 0.5147], ["N", 0.6667, 0.8333, 0.5147], ["N", 0.5, 0.0, 0.5147], ["N", 0.6667, 0.3333, 0.5147], ["N", 0.8333, 0.6667, 0.5147], ["N", 0.8333, 0.1667, 0.5147], ["Ga", 0.0, 0.5, 0.4741], ["Ga", 0.1667, 0.8333, 0.4741], ["Ga", 0.0, 0.0, 0.4741], ["Ga", 0.1667, 0.3333, 0.4741], ["Ga", 0.3333, 0.6667, 0.4741], ["Ga", 0.3333, 0.1667, 0.4741], ["Ga", 0.5, 0.5, 0.4741], ["Ga", 0.6667, 0.8333, 0.4741], ["Ga", 0.5, 0.0, 0.4741], ["Ga", 0.6667, 0.3333, 0.4741], ["Ga", 0.8333, 0.6667, 0.4741], ["Ga", 0.8333, 0.1667, 0.4741], ["N", 0.1667, 0.6667, 0.4608], ["N", 0.3333, 1.0, 0.4608], ["N", 0.1667, 0.1667, 0.4608], ["N", 0.3333, 0.5, 0.4608], ["N", 0.5, 0.8333, 0.4608], ["N", 0.5, 0.3333, 0.4608], ["N", 0.6667, 0.6667, 0.4608], ["N", 0.8333, 1.0, 0.4608], ["N", 0.6667, 0.1667, 0.4608], ["N", 0.8333, 0.5, 0.4608], ["N", 0.0, 0.8333, 0.4608], ["N", 1.0, 0.3333, 0.4608], ["Ga", 0.1667, 0.6667, 0.4202], ["Ga", 0.3333, 1.0, 0.4202], ["Ga", 0.1667, 0.1667, 0.4202], ["Ga", 0.3333, 0.5, 0.4202], ["Ga", 0.5, 0.8333, 0.4202], ["Ga", 0.5, 0.3333, 0.4202], ["Ga", 0.6667, 0.6667, 0.4202], ["Ga", 0.8333, 1.0, 0.4202], ["Ga", 0.6667, 0.1667, 0.4202], ["Ga", 0.8333, 0.5, 0.4202], ["Ga", 0.0, 0.8333, 0.4202], ["Ga", 1.0, 0.3333, 0.4202], ["N", 0.0, 0.5, 0.407], ["N", 0.1667, 0.8333, 0.407], ["N", 0.0, 0.0, 0.407], ["N", 0.1667, 0.3333, 0.407], ["N", 0.3333, 0.6667, 0.407], ["N", 0.3333, 0.1667, 0.407], ["N", 0.5, 0.5, 0.407], ["N", 0.6667, 0.8333, 0.407], ["N", 0.5, 0.0, 0.407], ["N", 0.6667, 0.3333, 0.407], ["N", 0.8333, 0.6667, 0.407], ["N", 0.8333, 0.1667, 0.407], ["Ga", 0.0, 0.5, 0.3664], ["Ga", 0.1667, 0.8333, 0.3664], ["Ga", 0.0, 0.0, 0.3664], ["Ga", 0.1667, 0.3333, 0.3664], ["Ga", 0.3333, 0.6667, 0.3664], ["Ga", 0.3333, 0.1667, 0.3664], ["Ga", 0.5, 0.5, 0.3664], ["Ga", 0.6667, 0.8333, 0.3664], ["Ga", 0.5, 0.0, 0.3664], ["Ga", 0.6667, 0.3333, 0.3664], ["Ga", 0.8333, 0.6667, 0.3664], ["Ga", 0.8333, 0.1667, 0.3664], ["N", 0.1667, 0.6667, 0.3531], ["N", 0.3333, 1.0, 0.3531], ["N", 0.1667, 0.1667, 0.3531], ["N", 0.3333, 0.5, 0.3531], ["N", 0.5, 0.8333, 0.3531], ["N", 0.5, 0.3333, 0.3531], ["N", 0.6667, 0.6667, 0.3531], ["N", 0.8333, 1.0, 0.3531], ["N", 0.6667, 0.1667, 0.3531], ["N", 0.8333, 0.5, 0.3531], ["N", 0.0, 0.8333, 0.3531], ["N", 1.0, 0.3333, 0.3531], ["H", 0.3333, 1.0, 0.332], ["H", 0.1667, 0.1667, 0.332], ["H", 0.3333, 0.5, 0.332], ["H", 0.5, 0.8333, 0.332], ["H", 0.6667, 0.6667, 0.332], ["H", 0.6667, 0.1667, 0.332], ["H", 0.8333, 0.5, 0.332], ["H", 0.0, 0.8333, 0.332], ["H", 1.0, 0.3333, 0.332], ["Ga", 0.0012, 0.5041, 0.001], ["Ga", 0.1633, 0.834, 0.0012], ["Ga", 0.0005, 0.0039, 0.9987], ["Ga", 0.1735, 0.3404, 0.9997], ["Ga", 0.3313, 0.6704, 0.0054], ["Ga", 0.338, 0.1725, 0.9975], ["Ga", 0.4991, 0.5052, 0.0042], ["Ga", 0.6574, 0.835, 0.9958], ["Ga", 0.5033, 0.0043, 0.0047], ["Ga", 0.6732, 0.3567, 0.9963], ["Ga", 0.8347, 0.6833, 0.9967], ["Ga", 0.8377, 0.1678, 0.9999], ["N", 0.1629, 0.6694, 0.0158], ["N", 0.3346, 0.0044, 0.0122], ["N", 0.1708, 0.1709, 0.0117], ["N", 0.3327, 0.5026, 0.0155], ["N", 0.5015, 0.8388, 0.0151], ["N", 0.5023, 0.3363, 0.013], ["N", 0.6665, 0.6757, 0.0132], ["N", 0.8288, 0.996, 0.0126], ["N", 0.67, 0.1789, 0.0104], ["N", 0.838, 0.5137, 0.0129], ["N", 0.0003, 0.839, 0.0134], ["N", 0.0036, 0.3362, 0.0133], ["Ga", 0.1648, 0.6665, 0.0551], ["Ga", 0.3322, 0.0006, 0.0538], ["Ga", 0.1669, 0.1669, 0.0529], ["Ga", 0.3325, 0.499, 0.0552], ["Ga", 0.502, 0.8337, 0.055], ["Ga", 0.5008, 0.3328, 0.0535], ["Ga", 0.6685, 0.6696, 0.0534], ["Ga", 0.8323, 0.9979, 0.0529], ["Ga", 0.6691, 0.1707, 0.0532], ["Ga", 0.834, 0.5027, 0.0531], ["Ga", 0.9984, 0.833, 0.0535], ["Ga", 0.0011, 0.334, 0.0537], ["N", 0.0, 0.5, 0.0671], ["N", 0.1667, 0.8333, 0.0671], ["N", 0.0, 0.0, 0.0671], ["N", 0.1667, 0.3333, 0.0671], ["N", 0.3333, 0.6667, 0.0671], ["N", 0.3333, 0.1667, 0.0671], ["N", 0.5, 0.5, 0.0671], ["N", 0.6667, 0.8333, 0.0671], ["N", 0.5, 0.0, 0.0671], ["N", 0.6667, 0.3333, 0.0671], ["N", 0.8333, 0.6667, 0.0671], ["N", 0.8333, 0.1667, 0.0671], ["Ga", 0.0, 0.5, 0.1077], ["Ga", 0.1667, 0.8333, 0.1077], ["Ga", 0.0, 0.0, 0.1077], ["Ga", 0.1667, 0.3333, 0.1077], ["Ga", 0.3333, 0.6667, 0.1077], ["Ga", 0.3333, 0.1667, 0.1077], ["Ga", 0.5, 0.5, 0.1077], ["Ga", 0.6667, 0.8333, 0.1077], ["Ga", 0.5, 0.0, 0.1077], ["Ga", 0.6667, 0.3333, 0.1077], ["Ga", 0.8333, 0.6667, 0.1077], ["Ga", 0.8333, 0.1667, 0.1077], ["N", 0.1667, 0.6667, 0.121], ["N", 0.3333, 1.0, 0.121], ["N", 0.1667, 0.1667, 0.121], ["N", 0.3333, 0.5, 0.121], ["N", 0.5, 0.8333, 0.121], ["N", 0.5, 0.3333, 0.121], ["N", 0.6667, 0.6667, 0.121], ["N", 0.8333, 1.0, 0.121], ["N", 0.6667, 0.1667, 0.121], ["N", 0.8333, 0.5, 0.121], ["N", 0.0, 0.8333, 0.121], ["N", 1.0, 0.3333, 0.121], ["Ga", 0.1667, 0.6667, 0.1616], ["Ga", 0.3333, 1.0, 0.1616], ["Ga", 0.1667, 0.1667, 0.1616], ["Ga", 0.3333, 0.5, 0.1616], ["Ga", 0.5, 0.8333, 0.1616], ["Ga", 0.5, 0.3333, 0.1616], ["Ga", 0.6667, 0.6667, 0.1616], ["Ga", 0.8333, 1.0, 0.1616], ["Ga", 0.6667, 0.1667, 0.1616], ["Ga", 0.8333, 0.5, 0.1616], ["Ga", 0.0, 0.8333, 0.1616], ["Ga", 1.0, 0.3333, 0.1616], ["N", 0.0, 0.5, 0.1748], ["N", 0.1667, 0.8333, 0.1748], ["N", 0.0, 0.0, 0.1748], ["N", 0.1667, 0.3333, 0.1748], ["N", 0.3333, 0.6667, 0.1748], ["N", 0.3333, 0.1667, 0.1748], ["N", 0.5, 0.5, 0.1748], ["N", 0.6667, 0.8333, 0.1748], ["N", 0.5, 0.0, 0.1748], ["N", 0.6667, 0.3333, 0.1748], ["N", 0.8333, 0.6667, 0.1748], ["N", 0.8333, 0.1667, 0.1748], ["Ga", 0.0, 0.5, 0.2154], ["Ga", 0.1667, 0.8333, 0.2154], ["Ga", 0.0, 0.0, 0.2154], ["Ga", 0.1667, 0.3333, 0.2154], ["Ga", 0.3333, 0.6667, 0.2154], ["Ga", 0.3333, 0.1667, 0.2154], ["Ga", 0.5, 0.5, 0.2154], ["Ga", 0.6667, 0.8333, 0.2154], ["Ga", 0.5, 0.0, 0.2154], ["Ga", 0.6667, 0.3333, 0.2154], ["Ga", 0.8333, 0.6667, 0.2154], ["Ga", 0.8333, 0.1667, 0.2154], ["N", 0.1667, 0.6667, 0.2287], ["N", 0.3333, 1.0, 0.2287], ["N", 0.1667, 0.1667, 0.2287], ["N", 0.3333, 0.5, 0.2287], ["N", 0.5, 0.8333, 0.2287], ["N", 0.5, 0.3333, 0.2287], ["N", 0.6667, 0.6667, 0.2287], ["N", 0.8333, 1.0, 0.2287], ["N", 0.6667, 0.1667, 0.2287], ["N", 0.8333, 0.5, 0.2287], ["N", 0.0, 0.8333, 0.2287], ["N", 1.0, 0.3333, 0.2287], ["H", 0.3333, 1.0, 0.2498], ["H", 0.1667, 0.1667, 0.2498], ["H", 0.3333, 0.5, 0.2498], ["H", 0.5, 0.8333, 0.2498], ["H", 0.6667, 0.6667, 0.2498], ["H", 0.6667, 0.1667, 0.2498], ["H", 0.8333, 0.5, 0.2498], ["H", 0.0, 0.8333, 0.2498], ["H", 1.0, 0.3333, 0.2498], ["O", 0.7587, 0.8257, 0.8658], ["Si", 0.2025, 0.271, 0.7472], ["N", 0.441, 0.198, 0.7968], ["O", 0.1113, 0.8892, 0.7876], ["O", 0.8465, 0.6517, 0.7009], ["O", 0.3172, 0.1734, 0.6793], ["Si", 0.5305, 0.6071, 0.7977], ["Si", 0.5389, 0.0251, 0.6792], ["O", 0.1607, 0.2547, 0.8653], ["O", 0.5075, 0.5163, 0.9661], ["O", 0.3487, 0.7939, 0.8315], ["O", 0.8717, 0.8099, 0.7512], ["O", 0.3005, 0.6471, 0.6193], ["O", 0.7663, 0.3757, 0.7007], ["Si", 0.4979, 0.8012, 0.9294], ["O", 0.6613, 0.0733, 0.9229], ["Si", 0.6834, 0.178, 0.6294], ["Zr", 0.0063, 0.3178, 0.9408], ["N", 0.8642, 0.1492, 0.9623], ["O", 0.3168, 0.6688, 0.9687], ["O", 0.6486, 0.1621, 0.6621], ["Si", 0.3752, 0.9353, 0.8461], ["Si", 0.0158, 0.562, 0.7931], ["O", 0.0178, 0.4864, 0.6107], ["N", 0.8338, 0.9605, 0.9212], ["O", 0.6134, 0.4805, 0.7234], ["N", 0.5973, 0.4899, 0.7826], ["O", 0.3921, 0.8712, 0.9299], ["O", 0.1981, 0.3653, 0.9609], ["O", 0.5042, 0.0817, 0.8351], ["O", 0.8723, 0.124, 0.7819], ["N", 0.2927, 0.0416, 0.9075], ["O", 0.61, 0.0728, 0.7842], ["N", 0.8419, 0.3366, 0.9224], ["Si", 0.2829, 0.6184, 0.8285], ["O", 0.784, 0.1845, 0.8273], ["Si", 0.0121, 0.3545, 0.63], ["O", 0.0887, 0.485, 0.6541], ["O", 0.3513, 0.9431, 0.7665], ["O", 0.5113, 0.4883, 0.6214], ["Si", 0.3928, 0.1832, 0.9271], ["O", 0.9737, 0.0317, 0.7158], ["Si", 0.6595, 0.5639, 0.9487], ["O", 0.8233, 0.2502, 0.7409], ["Zr", 0.1855, 0.6779, 0.9446], ["O", 0.1292, 0.7476, 0.6226], ["O", 0.6004, 0.0936, 0.7101], ["O", 0.4143, 0.9213, 0.8778], ["Si", 0.7126, 0.4887, 0.6977], ["O", 0.2361, 0.5338, 0.859], ["O", 0.5782, 0.5414, 0.9195], ["N", 0.0045, 0.4925, 0.961], ["O", 0.3744, 0.1884, 0.96], ["N", 0.8872, 0.8485, 0.6108], ["Si", 0.2736, 0.0371, 0.6595], ["O", 0.6669, 0.7774, 0.7096], ["O", 0.3578, 0.3515, 0.7603], ["Si", 0.7643, 0.8281, 0.832], ["Si", 0.9342, 0.0927, 0.6887], ["Si", 0.7305, 0.0691, 0.803], ["O", 0.1252, 0.5875, 0.8179], ["O", 0.9224, 0.6024, 0.9201], ["Si", 0.5219, 0.5153, 0.654], ["N", 0.6094, 0.8717, 0.9582], ["N", 0.936, 0.9061, 0.8214], ["Si", 0.8153, 0.2056, 0.8602], ["Si", 0.0031, 0.7319, 0.8992], ["O", 0.9719, 0.3348, 0.8647], ["Si", 0.7193, 0.5337, 0.8099], ["Si", 0.481, 0.0983, 0.7743], ["Zr", 0.0049, 0.9761, 0.6401], ["O", 0.555, 0.2377, 0.9192], ["O", 0.116, 0.6742, 0.7687], ["Si", 0.1829, 0.8412, 0.7629], ["O", 0.1503, 0.8056, 0.9639], ["Si", 0.8594, 0.4696, 0.9416], ["O", 0.6568, 0.3004, 0.6183], ["Si", 0.1327, 0.3833, 0.8729], ["Si", 0.9367, 0.2785, 0.7642], ["Si", 0.3218, 0.9099, 0.9039], ["Zr", 0.9837, 0.8529, 0.709], ["Si", 0.2537, 0.2765, 0.6822], ["O", 0.0853, 0.1849, 0.6704], ["N", 0.8516, 0.2133, 0.6228], ["O", 0.5643, 0.8942, 0.6755], ["N", 0.8981, 0.6072, 0.8058], ["Zr", 0.0326, 0.796, 0.8286], ["N", 0.3814, 0.5744, 0.811], ["O", 0.5739, 0.7093, 0.7702], ["O", 0.2273, 0.2945, 0.7144], ["N", 0.2312, 0.0639, 0.6265], ["Zr", 0.3692, 0.4606, 0.9312], ["O", 0.1326, 0.1187, 0.7618], ["Si", 0.1488, 0.6144, 0.6296], ["O", 0.5842, 0.8359, 0.9003], ["O", 0.0168, 0.9895, 0.9615], ["Zr", 0.9727, 0.9622, 0.7788], ["O", 0.3643, 0.4245, 0.6684], ["O", 0.4223, 0.2513, 0.8532], ["O", 0.1338, 0.8637, 0.7326], ["O", 0.1237, 0.3119, 0.6186], ["O", 0.868, 0.1926, 0.6931], ["O", 0.9903, 0.8565, 0.9131], ["O", 0.6607, 0.3849, 0.8277], ["O", 0.3379, 0.2817, 0.9107], ["Zr", 0.6682, 0.6649, 0.7412], ["O", 0.1504, 0.3958, 0.9072], ["O", 0.3796, 0.9823, 0.67], ["Si", 0.4822, 0.324, 0.7708], ["O", 0.6981, 0.2273, 0.8761], ["Si", 0.9089, 0.8784, 0.9395], ["N", 0.7979, 0.7257, 0.9581], ["O", 0.0939, 0.3258, 0.7549], ["O", 0.2334, 0.9541, 0.8475], ["O", 0.803, 0.067, 0.8737], ["N", 0.6764, 0.6607, 0.8201], ["Si", 0.5142, 0.2346, 0.8287], ["Si", 0.7594, 0.2301, 0.7098], ["Si", 0.7455, 0.018, 0.9428], ["O", 0.9707, 0.7164, 0.867], ["O", 0.1065, 0.923, 0.6717], ["O", 0.5902, 0.6836, 0.6591], ["O", 0.942, 0.401, 0.7831], ["O", 0.3781, 0.6396, 0.9221], ["N", 0.839, 0.9441, 0.6689], ["N", 0.7174, 0.4504, 0.9597], ["Si", 0.6644, 0.8249, 0.6775], ["O", 0.1673, 0.7614, 0.9032], ["O", 0.7015, 0.9208, 0.816], ["Zr", 0.2547, 0.1467, 0.8734], ["Si", 0.7457, 0.9198, 0.89], ["Si", 0.6855, 0.2197, 0.9099], ["O", 0.6284, 0.4715, 0.669], ["O", 0.5751, 0.0236, 0.6169], ["O", 0.5199, 0.2227, 0.7506]]}, "definitions": "The barrier for holes is the channel's valence edge less the insulator's, and that for electrons is the insulator's conduction edge less the channel's. By our own rule, the glass's valence edge passes over one filled level for every 20 anions, which in oxides usually puts it 0.2 to 0.7 eV under the highest, and with nitrogen can put it further. Its conduction edge passes over up to as many empty levels that are spread over fewer than ten atoms.", "run_times": ["r²SCAN and HSE06 on the channel's crystal (4 atoms): 11 s on 16 vCPUs (Intel Xeon).", "melt, quench and vibrations of the glass with PET-MAD, 6 runs (113 atoms): 1,919 to 2,531 s each on 4 vCPUs (AMD EPYC).", "r²SCAN relaxation of the glass in the DFT code, 6 runs (113 atoms): 293 to 877 s each on 16 vCPUs (Intel Xeon).", "levels of the glass in the DFT code, once with HSE06 and twice with dielectric-dependent PBE0, 6 runs (113 atoms): 265 to 465 s each on 16 vCPUs (Intel Xeon).", "melt and quench of the insulator on the channel with PET-MAD, 10 runs (303 atoms): 1,390 to 2,240 s each on 16 vCPUs (AMD EPYC).", "r²SCAN relaxation of the stack in the DFT code, 10 runs (393 atoms): 470 to 1,534 s each on 16 vCPUs (Intel Xeon)."]}